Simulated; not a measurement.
{"material": "amorphous SiO₂/largely crystalline HfO₂ with an oxide layer of 50% La and 50% Lu, at 10.9×10¹⁴ cations/cm²", "family": "thinner and thicker dipole layers between amorphous silica and largely crystalline hafnia", "design": {"dopant": "La", "codopant": "Lu", "share": 50, "cations": 12}, "added_cations_1e14_per_cm2": {"La": 5.44, "Lu": 5.44}, "method": "Learned potentials made this structure. NEP89 quenched the two films, and PET-MAD relaxed them, and then, with every mass set to 25 u, melted the middle of the stack at 5000 K, held it at 3200 K for 4.5 ps, cooled it to 1400 K in 9 ps and then to 100 K, and relaxed it. r²SCAN at 500 eV (PAW, Γ point, dipole correction) then relaxed it for up to 12 steps, towards 0.12 eV/Å. Atoms tagged 0 stayed where the potentials put them, and those tagged 2 moved as one body. The undoped stacks' and crystalline oxides' values were calculated beforehand in the DFT code, with the same PAW files. A threshold shift is the vacuum step of a blank, which is the same stack with a layer of HfO₂, less this stack's. The blank's layer has as many cations as this one. What HSE06 adds to the blank is taken from a blank with eight. No cell was tested for whether bonds still join the silica to the hafnia.", "check_against_measurements": "At this dose the method failed its check. With La, Al and Y, mean shifts from the blank were 0.37 V off, where predicting no shift gives 0.29, though the three came out in the measured order. From the stack with no layer, which wasn't the check's zero, they were 0.20 V off. The measured values were interpolated or scaled from other doses, and the other elements and quantities are unchecked at this one. Measured with La alone, in other stacks: −55 mV for each 10¹⁴/cm² (Suarez-Segovia et al., IEEE Electron Device Letters), and −0.35 V from a cap of unknown dose (Sato et al., VLSI Symposium 2008). No measured shift was compared for Lu.", "limits": "There is no silicon channel, gate metal or fixed charge, and the layer was put at the interface by hand. The potentials have no explicit long-range electrostatics. PET-MAD's energies favour large dipoles more than r²SCAN's do, so it probably exaggerates differences between layers. The slab's free faces can set its gap. The melt's height is fixed by an assumed volume for each oxide, which the added thickness mostly repeats.", "note": "This is one small glass. Its step scatters from glass to glass by 0.6 to 1.2 V, depending on the layer, so only the mean of many is a prediction. A state's shares are as the DFT code divides it among the atoms, and another division would give other shares.", "zero_of_the_shifts": "The blank only adds HfO₂ to HfO₂, which should shift nothing, yet its vacuum step lies 0.41 ± 0.05 V from that of the stack with no layer, for an unknown cause. So the zero of these shifts is unsure by about that much, and those from the blank were mostly more negative than the measured ones.", "threshold_shift_of_all_cells_V": {"mean": -0.626, "standard_error": 0.07, "cells": 127, "mean_from_the_stack_with_no_layer": -0.213}, "r2SCAN": {"vacuum_step_hafnia_less_silica_eV": -0.266, "slab_gap_eV": 4.138, "highest_filled_state_shares": {"Si": 0.0, "O": 0.73, "Hf": 0.01, "La": 0.03, "Lu": 0.23}, "lowest_empty_state_shares": {"Si": 0.16, "O": 0.55, "Hf": 0.04, "La": 0.22, "Lu": 0.03}, "threshold_shift_V": -1.586, "largest_force_left_eV_per_angstrom": 1.761, "dopants": {"La": {"effective_coordination_number": 5.53, "oxygen_bond_angstrom": 2.45, "share_of_its_oxygens_on_Si": 0.58, "share_of_its_oxygens_on_Hf": 0.31}, "Lu": {"effective_coordination_number": 5.7, "oxygen_bond_angstrom": 2.221, "share_of_its_oxygens_on_Si": 0.26, "share_of_its_oxygens_on_Hf": 0.59}}, "Si_O_Si_bridges": 40, "oxygens_on_one_Si": 16, "O_O_bonds": 0}, "structure_from_the_learned_potentials": {"cell_angstrom": [10.5, 10.5, 31.0], "elements": "Si O O O O O O Si O Si O O Si O Si Si O O O O O O O Si O Si Si Si O Si O O Si O Si O O O Si Si O O O O O O Si Si O O O O O O Si Si O O O O O Si Si O O O O Si O Si O Si Hf O O Hf O O Hf Hf Hf O O Hf O O Hf O O O O O O Hf Hf O O Hf O O O O O O O O Hf O O Hf O O Hf Hf O O Hf O O O O O O Hf O Hf O O O Hf O O O Hf Hf Hf Hf O O O O O Hf Hf La Lu Lu O La O La La O O O Lu O O O O O Lu O O O Lu O Lu O La O O La O", "tags": "111010101010111010011001010101100011111010010110000111001101001101000001211112221112221121212212111211121112221221221211222121111212212121212222111111111111111111111111111111", "positions_angstrom": [[7.623, 2.808, 14.044], [2.971, 9.031, 11.982], [2.197, 5.334, 14.056], [4.388, 4.452, 6.373], [1.994, 6.633, 11.735], [7.135, 4.186, 6.306], [2.885, 4.075, 11.888], [8.097, 5.47, 6.682], [8.269, 9.702, 11.632], [2.338, 1.19, 6.118], [6.617, 1.638, 10.063], [5.652, 2.505, 7.751], [5.58, 7.558, 9.949], [6.892, 6.54, 10.231], [5.528, 5.788, 18.456], [0.326, 8.301, 8.743], [9.15, 2.104, 11.065], [5.387, 7.601, 8.351], [7.51, 8.94, 7.284], [6.158, 10.241, 13.105], [5.62, 5.803, 14.195], [2.685, 3.723, 8.086], [7.8, 0.941, 7.875], [0.164, 1.632, 10.824], [9.202, 10.196, 5.729], [7.598, 2.523, 11.045], [0.176, 9.542, 6.06], [1.824, 5.21, 12.474], [9.549, 5.746, 5.981], [2.801, 2.445, 11.694], [5.404, 4.383, 17.742], [5.148, 8.707, 6.089], [6.307, 1.23, 8.522], [0.181, 9.492, 7.674], [2.686, 7.862, 10.92], [7.277, 7.586, 15.381], [9.637, 8.302, 9.85], [4.108, 7.164, 10.458], [7.307, 5.188, 9.397], [5.132, 10.328, 6.345], [7.0, 2.453, 12.528], [1.743, 5.409, 6.145], [5.978, 4.854, 8.587], [0.284, 4.77, 12.311], [0.517, 6.892, 7.952], [3.222, 2.073, 10.128], [6.016, 7.332, 14.34], [0.481, 6.482, 6.378], [0.49, 7.967, 5.593], [2.345, 2.781, 5.66], [3.814, 0.568, 5.8], [5.99, 8.94, 10.686], [1.729, 8.336, 9.664], [0.12, 0.014, 10.793], [2.765, 4.144, 6.515], [6.256, 7.944, 7.02], [7.669, 4.108, 10.544], [6.829, 7.753, 12.883], [8.501, 5.274, 8.257], [1.245, 2.003, 11.997], [6.557, 0.323, 5.682], [7.849, 10.387, 6.613], [6.801, 9.219, 12.088], [10.266, 8.289, 12.456], [1.267, 0.123, 5.488], [0.763, 2.382, 9.512], [5.297, 0.058, 7.971], [2.272, 2.344, 8.831], [1.971, 1.234, 7.701], [5.749, 4.013, 7.197], [7.004, 6.656, 6.402], [9.764, 9.207, 11.248], [9.944, 2.237, 25.077], [9.358, 5.666, 19.971], [7.077, 4.084, 21.845], [0.39, 5.73, 21.39], [1.635, 2.146, 19.652], [3.546, 3.986, 25.503], [2.103, 7.484, 23.982], [4.694, 5.734, 25.07], [8.901, 6.705, 16.213], [7.076, 9.258, 19.849], [1.743, 5.856, 19.881], [9.942, 5.736, 25.085], [5.944, 5.735, 23.485], [5.986, 0.484, 25.451], [0.48, 2.229, 21.367], [1.804, 3.945, 21.787], [8.794, 7.487, 25.512], [9.612, 9.339, 19.735], [8.797, 0.493, 25.512], [1.826, 0.481, 21.746], [8.795, 3.985, 25.507], [4.692, 9.231, 25.075], [0.423, 9.331, 21.386], [0.693, 9.229, 23.5], [6.969, 2.306, 19.844], [8.326, 3.996, 20.305], [6.805, 5.722, 19.612], [0.737, 3.988, 25.45], [7.08, 7.412, 21.741], [4.581, 4.01, 21.507], [9.787, 3.948, 21.72], [3.221, 9.233, 23.688], [0.722, 0.26, 17.517], [3.848, 2.507, 16.015], [3.026, 7.486, 20.276], [8.473, 2.237, 23.688], [0.737, 0.486, 25.45], [7.359, 7.486, 23.978], [3.584, 0.291, 17.885], [3.545, 7.484, 25.502], [9.944, 9.235, 25.087], [5.652, 5.753, 21.438], [8.472, 9.238, 23.701], [3.218, 5.734, 23.686], [8.266, 0.489, 19.999], [0.7, 2.235, 23.494], [4.272, 9.068, 19.77], [7.04, 0.502, 21.776], [0.692, 5.739, 23.498], [3.224, 2.233, 23.693], [5.986, 3.991, 25.45], [5.599, 2.196, 21.344], [3.546, 0.482, 25.506], [5.69, 9.208, 21.334], [4.312, 5.867, 19.646], [4.527, 0.431, 21.452], [1.738, 9.106, 19.8], [7.36, 0.487, 23.984], [1.823, 7.522, 21.884], [8.471, 5.737, 23.697], [5.985, 7.481, 25.446], [8.425, 7.58, 19.996], [7.357, 3.987, 23.978], [3.136, 0.436, 19.876], [4.692, 2.234, 25.082], [8.407, 0.82, 17.903], [5.946, 2.241, 23.5], [4.513, 7.436, 21.692], [0.736, 7.486, 25.46], [5.947, 9.23, 23.493], [2.108, 3.984, 23.977], [2.109, 0.483, 23.979], [8.913, 6.144, 12.507], [4.397, 8.84, 16.892], [4.04, 10.191, 13.344], [2.588, 10.088, 14.846], [10.468, 3.971, 14.812], [5.47, 7.162, 17.674], [8.024, 10.225, 15.733], [1.425, 7.973, 14.585], [8.293, 4.273, 13.764], [8.779, 1.812, 14.626], [9.268, 4.812, 16.642], [3.021, 3.965, 20.019], [6.381, 2.764, 15.068], [5.987, 10.317, 16.497], [0.975, 2.684, 16.326], [10.002, 8.558, 15.93], [9.756, 0.55, 21.508], [0.473, 8.761, 17.88], [9.5, 2.403, 19.803], [4.759, 8.31, 14.69], [9.022, 7.479, 18.068], [10.252, 2.004, 17.846], [10.008, 6.377, 14.528], [2.337, 1.054, 16.304], [4.279, 2.177, 19.689], [4.414, 3.876, 14.341], [3.763, 1.802, 12.791], [9.834, 7.557, 21.502], [5.578, 2.005, 17.419], [2.265, 8.068, 16.868]]}, "structure_after_r2SCAN": {"cell_angstrom": [10.5, 10.5, 31.0], "elements": "Si O O O O O O Si O Si O O Si O Si Si O O O O O O O Si O Si Si Si O Si O O Si O Si O O O Si Si O O O O O O Si Si O O O O O O Si Si O O O O O Si Si O O O O Si O Si O Si Hf O O Hf O O Hf Hf Hf O O Hf O O Hf O O O O O O Hf Hf O O Hf O O O O O O O O Hf O O Hf O O Hf Hf O O Hf O O O O O O Hf O Hf O O O Hf O O O Hf Hf Hf Hf O O O O O Hf Hf La Lu Lu O La O La La O O O Lu O O O O O Lu O O O Lu O Lu O La O O La O", "tags": "111010101010111010011001010101100011111010010110000111001101001101000001211112221112221121212212111211121112221221221211222121111212212121212222111111111111111111111111111111", "positions_angstrom": [[7.377, 2.863, 13.98], [2.942, 9.234, 12.027], [1.938, 5.289, 13.831], [4.388, 4.452, 6.373], [1.997, 6.801, 11.75], [7.135, 4.186, 6.306], [2.781, 4.134, 11.675], [8.097, 5.47, 6.682], [8.219, 9.85, 11.55], [2.338, 1.19, 6.118], [6.614, 1.659, 10.04], [5.652, 2.505, 7.751], [5.572, 7.649, 9.939], [6.884, 6.593, 10.192], [4.798, 5.771, 17.772], [0.326, 8.301, 8.743], [9.13, 2.154, 11.018], [5.387, 7.601, 8.351], [7.51, 8.94, 7.284], [6.112, 10.286, 13.059], [5.508, 5.722, 13.456], [2.685, 3.723, 8.086], [7.8, 0.941, 7.875], [0.14, 1.666, 10.787], [9.202, 10.196, 5.729], [7.57, 2.545, 11.023], [0.176, 9.542, 6.06], [1.707, 5.28, 12.204], [9.549, 5.746, 5.981], [2.774, 2.478, 11.639], [4.606, 4.494, 16.819], [5.148, 8.707, 6.089], [6.307, 1.23, 8.522], [0.181, 9.492, 7.674], [2.695, 8.064, 10.966], [7.012, 7.248, 15.01], [9.577, 8.345, 9.784], [4.107, 7.337, 10.502], [7.292, 5.216, 9.385], [5.132, 10.328, 6.345], [6.947, 2.342, 12.469], [1.743, 5.409, 6.145], [5.978, 4.854, 8.587], [0.166, 4.924, 11.903], [0.517, 6.892, 7.952], [3.207, 2.034, 10.106], [5.784, 7.212, 13.903], [0.481, 6.482, 6.378], [0.49, 7.967, 5.593], [2.345, 2.781, 5.66], [3.814, 0.568, 5.8], [6.011, 9.109, 10.493], [1.705, 8.413, 9.677], [0.104, 0.045, 10.784], [2.765, 4.144, 6.515], [6.256, 7.944, 7.02], [7.621, 4.15, 10.56], [6.741, 7.853, 12.619], [8.501, 5.274, 8.257], [1.186, 2.079, 11.99], [6.557, 0.323, 5.682], [7.849, 10.387, 6.613], [6.731, 9.352, 11.938], [10.116, 8.284, 12.353], [1.267, 0.123, 5.488], [0.752, 2.404, 9.482], [5.297, 0.058, 7.971], [2.272, 2.344, 8.831], [1.971, 1.234, 7.701], [5.749, 4.013, 7.197], [7.004, 6.656, 6.402], [9.68, 9.263, 11.164], [9.159, 2.341, 24.459], [8.558, 5.811, 19.439], [6.312, 4.141, 21.229], [-0.358, 5.857, 20.784], [1.03, 2.198, 19.214], [2.761, 4.09, 24.885], [1.319, 7.588, 23.364], [3.91, 5.838, 24.452], [8.582, 6.445, 15.917], [6.34, 9.372, 19.26], [0.926, 5.887, 19.245], [9.158, 5.84, 24.467], [5.159, 5.839, 22.867], [5.201, 0.588, 24.833], [-0.286, 2.343, 20.752], [1.015, 4.08, 21.205], [8.01, 7.591, 24.894], [8.869, 9.466, 19.164], [8.013, 0.597, 24.893], [1.062, 0.595, 21.241], [8.011, 4.089, 24.889], [3.908, 9.335, 24.457], [-0.319, 9.442, 20.835], [-0.091, 9.333, 22.882], [6.255, 2.41, 19.257], [7.587, 4.088, 19.677], [6.011, 5.58, 18.956], [-0.048, 4.092, 24.832], [6.284, 7.488, 21.099], [3.788, 4.125, 20.955], [9.018, 4.025, 21.089], [2.437, 9.337, 23.07], [-0.341, 0.346, 16.718], [3.303, 2.192, 15.373], [2.185, 7.581, 19.338], [7.688, 2.341, 23.07], [-0.047, 0.59, 24.832], [6.574, 7.59, 23.36], [2.87, 0.438, 17.482], [2.761, 7.588, 24.884], [9.16, 9.339, 24.469], [4.848, 5.83, 20.784], [7.688, 9.342, 23.083], [2.433, 5.838, 23.068], [7.53, 0.618, 19.46], [-0.084, 2.339, 22.876], [3.603, 9.171, 19.069], [6.299, 0.622, 21.166], [-0.093, 5.843, 22.88], [2.44, 2.337, 23.075], [5.202, 4.095, 24.832], [4.882, 2.336, 20.769], [2.762, 0.586, 24.888], [4.896, 9.246, 20.695], [3.539, 5.856, 18.887], [3.799, 0.519, 20.911], [1.009, 9.416, 19.304], [6.576, 0.591, 23.365], [1.048, 7.622, 21.166], [7.686, 5.841, 23.079], [5.201, 7.585, 24.828], [7.682, 7.712, 19.46], [6.572, 4.091, 23.36], [2.379, 0.598, 19.452], [3.908, 2.338, 24.464], [7.371, 0.876, 17.337], [5.162, 2.345, 22.882], [3.708, 7.489, 20.887], [-0.048, 7.59, 24.842], [5.162, 9.334, 22.875], [1.323, 4.088, 23.359], [1.325, 0.587, 23.361], [8.63, 6.128, 12.332], [3.736, 8.946, 16.738], [4.006, 10.315, 13.683], [2.274, 9.726, 14.954], [10.393, 3.843, 14.346], [4.947, 7.212, 17.119], [7.468, 10.052, 15.454], [1.118, 7.836, 14.223], [8.128, 4.255, 13.577], [8.499, 1.904, 14.712], [8.725, 4.514, 16.433], [2.24, 4.058, 19.446], [6.094, 2.885, 14.927], [5.195, 10.35, 15.724], [0.544, 2.877, 16.181], [9.738, 8.301, 15.482], [9.002, 0.686, 20.931], [-0.223, 8.92, 17.476], [8.794, 2.493, 19.071], [4.525, 8.132, 14.292], [8.397, 7.582, 17.559], [9.152, 2.288, 16.934], [9.831, 6.117, 14.331], [1.62, 1.041, 15.986], [3.616, 2.317, 19.139], [4.114, 4.081, 14.341], [3.729, 1.876, 12.735], [9.04, 7.701, 20.959], [4.941, 1.929, 17.001], [1.849, 7.914, 17.406]]}, "run_times": ["melt and quench of 2 cells with the learned potential PET-MAD, 64 runs (174 atoms): 2,757 to 5,370 s each on 4 vCPUs (AMD EPYC, Intel Xeon).", "r²SCAN relaxation, 128 runs (174 atoms): 119 to 1,285 s each on 16 vCPUs (AMD EPYC, Intel Xeon).", "HSE06 single point, 3 runs (174 atoms): 583 to 1,109 s each on 16 vCPUs (AMD EPYC, Intel Xeon)."]}